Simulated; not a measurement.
{"formula": "BaCr6S8", "space_group": "R-3", "property": "effective masses", "method": {"name": "r²SCAN without spin–orbit coupling or phonons, as the bare bands' conductivity masses, averaged over each edge's carriers at 300 K", "program": "The DFT code and BoltzTraP2 26.3.1", "known_error": "Our tests don't cover masses that fail their checks, or that are from a gap under 0.1 eV."}, "notes": ["The remaining notes are on the crystal's structure and ground state.", "r²SCAN can choose the wrong magnetic order, or give one to a crystal that really has none.", "r²SCAN puts the magnetic metals Cr, Fe and Co too low in energy beside many of their compounds, so this crystal's energy above the hull may be too high."], "caution": "Some of these results are doubtful; see the notes after them.", "structure": {"cell": {"a": 9.369, "c": 11.581}, "sites": [["Ba", "3a", 0, 0, 0], ["Cr", "18f", 0.0158, 0.1919, 0.3963], ["S", "6c", 0, 0, 0.2623], ["S", "18f", 0.0278, 0.3073, 0.584]], "relaxed_in": "r²SCAN", "starting_structure": "a calculated one from the Alexandria database"}, "values": {"electron_mass_mₑ": null, "hole_mass_mₑ": null}, "ground_state": {"method": "r²SCAN", "program": "dft", "energy_above_hull_meV_per_atom": 16, "magnetic_order": "antiferromagnetic"}, "notes_on_the_results": {"notes": ["Carrier masses, by BoltzTraP2 on the DFT code's bands in r²SCAN without spin–orbit coupling, whose gap is 0.05 eV. They are averaged over the carriers in all of a band edge's valleys at 300 K, with one relaxation time, and over magnetic domains. The figures in these notes are only a guide, and aren't given as values.", "Electrons: 7.78 mₑ in the ab plane and 5.09 along c, with a harmonic mean of 6.62. Their density-of-states mass, with all bands and valleys, is 6.51 mₑ. At the edge's own wavevector, the next band of its spin lies 0.32 eV higher. Among the states within 0.1 eV of the edge, that vertical distance falls to about 0.05 eV.", "Holes: 0.84 mₑ in the ab plane and 0.89 along c, with a harmonic mean of 0.86. Their density-of-states mass, with all bands and valleys, is 0.96 mₑ. At the edge's own wavevector, the next band of its spin lies 0.25 eV lower. Among the states within 0.1 eV of the edge, that vertical distance falls to about 0.10 eV.", "The magnetic cell is twice as large as the crystal's primitive cell. That folds the bands, so the next band can be the same one, brought from another wavevector.", "With a gap under 0.1 eV the masses are unsure, since a slight error in the levels could close it, or change a light mass greatly.", "The remaining notes are on the crystal's structure and ground state.", "In its magnetic order, a distortion strains the crystal by up to 0.8% and shifts atoms by up to 0.06 Å, which is averaged out in the structure that is given.", "Calculated moments can open a gap as narrow as this crystal's in one that is really a metal, as r²SCAN's do in TaSe₂, though a real gap may also be wider."]}, "run_times": {"this_property": ["r²SCAN single point with band energies, 6 runs (30 atoms, 210 k-points, spin-polarised): from 93 s (bands at 1 k-point) to 4.1 min (bands at 320 k-points) on 16 vCPUs (AMD EPYC), summing to 17 min.", "BoltzTraP2, band interpolation and Boltzmann transport (30 atoms, 8 bands, 602 irreducible k-points): 7 s on 4 vCPUs (AMD EPYC).", "Together these used 4.5 vCPU-hours."]}}